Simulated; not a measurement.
{"formula": "Ca2CuZn2P3", "space_group": "P6_3/mmc", "property": "point defect", "of": {"defect": "interstitial H"}, "method": {"name": "r²SCAN supercell at one k-point, searched from several starting structures in PBEsol, corrected for its size, and set against HSE06's band edges", "program": "VASP 6.6.1, with our DFT code for the band edges and the permittivity, and pydefect 0.10.1 for the correction", "known_error": "Hydrogen's levels were 0.07 eV from measured ones on average in eight semiconductors; formation energies were 0.5 eV off for Schottky and Frenkel pairs, nearly all in halides, and a like calculation of neutral oxygen vacancies was 0.8 eV off."}, "notes": ["Charges from +1 to −1 were calculated, in a supercell of 112 atoms whose images lie 10.6 Å apart. There, at one mean-value k-point, away from Γ, VASP relaxed 13 defect structures with PBEsol, and then, with r²SCAN, the best at each charge that the defect held. A relaxation stops, often at its first step in the second functional, once it is predicted to gain under 4 meV more in the first or 8 meV in the second, and that gain is counted. One that runs out of steps may have up to 50 meV left. The size correction (after Kumagai and Oba) uses a static permittivity of 16 to 20 by axis.", "H₂ is taken as no richer than at 1000 K and 1 bar, and all else is at 0 K.", "Only its likeliest places were calculated, so a lower one may have been missed. Only the nearest neighbours are listed, so longer bonds may be left out."], "caution": "The crystal's structure or ground state is in some doubt; see the notes after the results.", "values": {"host_band_gap_eV": 0.88, "stable_charges": [0, -1], "transition_levels": [{"charges": "0/-1", "above_valence_band_eV": 0.02, "below_conduction_band_eV": 0.87, "kind": "shallow acceptor"}], "formation_energy_with_fermi_level_at_valence_band_top_eV": {"+1": 1.68, "0": 1.52, "-1": 1.53}, "formation_energy_with_fermi_level_in_mid_gap_eV": 1.09, "growth_for_these_energies": {"favours_the_defect": "most", "chemical_potentials_from_elements_at_0_K_eV": {"H": -0.71}, "in_equilibrium_with": ["H₂ gas at 1000 K and 1 bar"]}}, "structure": {"cell": {"a": 4.015, "c": 21.465}, "sites": [["Ca", "4e", 0, 0, 0.1586], ["Cu", "2c", "1/3", "2/3", 0.25], ["Zn", "4f", "1/3", "2/3", 0.5424], ["P", "2d", "1/3", "2/3", 0.75], ["P", "4f", "1/3", "2/3", 0.0749]], "relaxed_in": "r²SCAN", "starting_structure": "a measured one from the Crystallography Open Database"}, "ground_state": {"method": "r²SCAN", "program": "our DFT code", "energy_above_hull_meV_per_atom": 0, "magnetic_order": "none"}, "notes_on_the_results": {"notes": ["Aligned by the mean electrostatic potential, HSE06's valence-band top lies 0.30 eV below r²SCAN's, and its conduction-band bottom 0.14 eV above r²SCAN's, whose gap is 0.44 eV with the supercell's settings. Unless it is said below, a deep level stays put while those edges move, so its depth changes by that edge's shift.", "The level (0/−1) is shallow: no deeper state of its hole was found by a search that began in PBEsol, and a hydrogen-like model with a calculated band mass of 0.37 free-electron masses binds it by roughly 0.016 eV. No positive state was found to be stable in the gap (though the crossing (+1/−1) lies only 0.08 eV inside the valence band).", "At a charge of −1, it has 1 Cu at 1.58 Å and 3 Ca at 2.23 Å.", "At a charge of +1 it or the atoms near it can rearrange, but the best such structure that was found misses being stable by 0.17 eV where it comes nearest: it has 1 P at 1.49 Å.", "The remaining notes are on the crystal's structure and ground state.", "In r²SCAN, a gap as narrow as this crystal's is often half the real one, or less."]}, "run_times": {"this_property": ["Our DFT code, r²SCAN single point (16 atoms, 72 k-points): 12 s on 4 vCPUs (AMD EPYC).", "Our DFT code, HSE06 single point with band energies (16 atoms, 98 k-points, bands at 1 k-point): 2.2 min on 16 vCPUs (AMD EPYC).", "Our DFT code, r²SCAN single point with band energies (16 atoms, 98 k-points, bands at 4 k-points): 12 s on 4 vCPUs (AMD EPYC).", "Our DFT code, r²SCAN DFPT Γ-point phonons, permittivity and Born charges with their ground state (16 atoms, 162 k-points, further k-points of its own for the field's response): 1.8 min on 16 vCPUs (AMD EPYC).", "pydefect, finite-size charge corrections, 14 runs: 2 to 4 s each on 4 vCPUs, summing to 32 s.", "Its runs, timed or not, include those on the perfect crystal, and any on an element, but not those behind its hull of competing phases."]}}